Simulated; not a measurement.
{"formula": "La3Ge2Si2", "space_group": "C2/m", "property": "plasma frequency and Fermi velocity", "method": {"name": "r²SCAN", "program": "The DFT code and BoltzTraP2 26.3.1", "known_error": "In our tests on 28 metals, its plasma frequencies missed the measured ones by 13% in the median and were mostly too high, most of all in the magnets Fe and FeSn, at 1.7 and 2.6 times the measured."}, "notes": ["BoltzTraP2 interpolated the bands from 845 irreducible k-points. The sums over the Fermi surface are at 300 K, without spin–orbit coupling. The plasma frequency is Drude's, unscreened. All electrons are taken to have one mean free path λ, which isn't calculated. Correlations that make electrons heavier are left out."], "values": {"plasma_frequency_eV": 2.99, "rms_fermi_velocity_1e5_m_per_s": 5.06, "resistivity_times_mean_free_path_1e-16_ohm_m2": 30.2, "lowest_plasma_frequency_eV": 2.38, "highest_plasma_frequency_eV": 3.49, "resistivity_times_mean_free_path_along_best_axis_1e-16_ohm_m2": 26.8, "resistivity_times_mean_free_path_along_worst_axis_1e-16_ohm_m2": 40.2}, "structure": {"cell": {"a": 11.233, "b": 4.251, "c": 8.435, "beta": 119.47}, "sites": [["La", "2a", 0, 0, 0], ["La", "4i", 0.1674, 0, 0.636], ["Ge", "4i", 0.4614, 0, 0.6954], ["Si", "4i", 0.3011, 0, 0.0725]], "relaxed_in": "r²SCAN", "starting_structure": "a calculated one from the Alexandria database"}, "ground_state": {"method": "r²SCAN", "program": "dft", "energy_above_hull_meV_per_atom": 0, "magnetic_order": "none"}, "notes_on_the_results": {"notes": ["The plasma frequency is 3.49 eV along b, 3.01 at 2° from a and 2.38 at 2° from the normal to the ab plane, with a root mean square of 2.99. On their own k-mesh, these sums have 0.34 states per eV and atom at the Fermi level.", "The resistivity times λ is 26.8 × 10⁻¹⁶ Ω m² along b, 26.9 along a and 40.2 normal to the ab plane, with a harmonic mean of 30.2."]}, "run_times": {"this_property": ["r²SCAN single point with band energies, 5 runs (7 atoms, 288 k-points): from 10 s (bands at 128 k-points) to 20 s (bands at 326 k-points) on 16 vCPUs (AMD EPYC), summing to 79 s.", "BoltzTraP2, band interpolation and Boltzmann transport, 3 runs (7 atoms): from 3 s (3 bands, 128 irreducible k-points) to 7 s (4 bands, 845 irreducible k-points) on 4 vCPUs (AMD EPYC), summing to 14 s.", "Together these used 22 vCPU-minutes."]}}